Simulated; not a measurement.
{"formula": "SrYAuSe3", "space_group": "Cmcm", "property": "band gap", "method": {"name": "HSE06, without phonons or spin–orbit coupling, but for the values that name the coupling", "program": "dft", "known_error": "In our tests on 150 semiconductors to which it gave 1 to 4 eV, HSE06 missed the measured gap by 0.3 eV on average, and was up to about 1 eV too narrow in ionic ones."}, "notes": ["The change that spin–orbit coupling makes to the gap is from HSE06 made self-consistent with it.", "In our tests on 16 gaps under 4 eV, HSE06 with the coupling was 0.2 eV narrower than measured on average, and it can be 1 eV narrower in an ionic crystal."], "values": {"band_gap_eV": 2.02, "gap_type": "direct", "valence_top_at": "Γ", "conduction_bottom_at": "Γ", "least_direct_gap_eV": 2.02, "band_gap_with_spin_orbit_eV": 1.93, "least_direct_gap_with_spin_orbit_eV": 1.93}, "structure": {"cell": {"a": 4.124, "b": 13.713, "c": 10.616}, "sites": [["Sr", "4c", 0, 0.2426, 0.25], ["Y", "4a", 0, 0, 0], ["Au", "4c", 0, 0.5334, 0.25], ["Se", "4c", 0, 0.9109, 0.25], ["Se", "8f", 0, 0.3566, 0.5533]], "relaxed_in": "r²SCAN+rVV10", "starting_structure": "a calculated one from the Alexandria database"}, "ground_state": {"method": "r²SCAN+rVV10", "program": "dft", "energy_above_hull_meV_per_atom": 50, "band_gap_eV": 1.55, "band_gap_with_spin_orbit_eV": 1.48, "magnetic_order": "none"}, "run_times": {"this_property": ["HSE06 single point with band energies (12 atoms, 48 k-points, bands at 1 k-point): 33 s on 16 vCPUs (AMD EPYC).", "HSE06 single point (12 atoms, 12 k-points): 14 s on 16 vCPUs (AMD EPYC).", "HSE06+SOC single point (12 atoms, 12 k-points): 59 s on 16 vCPUs (AMD EPYC).", "Together these used 28 vCPU-minutes."]}}